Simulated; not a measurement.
{"formula": "Tl2TcF6", "space_group": "P-3m1", "property": "magnetic ground state among collinear orders", "method": {"name": "r²SCAN", "program": "dft", "known_error": "On insulators without a U in our tests, it told rightly whether a magnet has a net moment or is an antiferromagnet in 124 of 135, missed measured ordered moments by 0.4 μB on average, and gave an order to 9 of 22 that really have none. Its competing phases and elements may have used any of our builds. Put on one zero, their energies agreed within 0.13 meV per atom in nine of ten, but about one magnetic run in fifty ended in another state."}, "notes": ["The moments are spins alone, and a site's is that within a sphere whose radius is about 0.4 of its atom's shortest bond. That holds only a third to three quarters of a 4d or 5d ion's spin.", "The values with spin–orbit coupling rest on a further run, with no atom moved and the spins started along c. All the others leave it out."], "caution": "Some of these results are doubtful; see the notes after them.", "structure": {"cell": {"a": 5.991, "c": 4.772}, "sites": [["Tl", "2d", "1/3", "2/3", 0.3037], ["Tc", "1a", 0, 0, 0], ["F", "6i", 0.1565, 0.8435, 0.7754]], "relaxed_in": "r²SCAN", "starting_structure": "a calculated one from the Open Quantum Materials Database"}, "values": {"magnetic_order": "antiferromagnetic", "kind_of_order_is_decided_in_this_method": true, "net_moment_μB_per_formula_unit": 0.0, "site_moments_μB": {"Tc": [1.73, -1.73], "F": [0.07, -0.07]}, "with_spin_orbit": {"sizes_of_spin_moments_μB": {"Tc": 1.72}}, "without_it_on_the_same_k_points": {"sizes_of_spin_moments_μB": {"Tc": 1.73}}, "list_of_orders": [{"order": "the ground state's order (spins opposed in all of the Tc–Tc pairs at 4.77 Å and 2/3 at 5.99 Å)", "energy_meV_per_magnetic_atom": -0.8}, {"order": "spins opposed in all of the Tc–Tc pairs at 4.77 Å and none at 5.99 Å", "energy_meV_per_magnetic_atom": -0.4}, {"order": "spins opposed in none of the Tc–Tc pairs at 4.77 Å and 2/3 at 5.99 Å", "energy_meV_per_magnetic_atom": -0.4}, {"order": "parallel spins", "energy_meV_per_magnetic_atom": 0}]}, "ground_state": {"method": "r²SCAN", "program": "dft", "energy_above_hull_meV_per_atom": 0}, "notes_on_the_results": {"notes": ["By their coarse meshes of k-points, the list's energies can be several meV off.", "The lowest orders that were compared lie within 1 meV per magnetic atom of each other, so in this method the crystal would order only below about 10 K, if at all, unless other pairs of spins couple more strongly.", "Spins are opposed in all of the Tc–Tc pairs at 4.77 Å and in 2/3 at 5.99 Å. The spins form alternating (011) layers, 3.5 Å apart.", "This is the lowest state found from five collinear starts. The list's distances and energies, per Tc, are from rougher runs with fewer k-points, on the structure relaxed from parallel spins. With the full k-points, and relaxed only where that promised a gain, this state lies 0.8 meV per Tc below parallel spins. Relaxing this order promised next to no gain, so its structure is the one to which the parallel start relaxed. The list leaves out the state without moments, which lies at +2110.", "Without a U, the gap in r²SCAN of a compound with moments on an open d shell can be several times too narrow."]}}